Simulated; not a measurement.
{"material": "Fd-3m LiGa(111) on P6₃/mmc Os(0001)", "family": "joints between two conductors", "design": {"substrate": "Os", "film": "LiGa", "fit": 1}, "method": "One abrupt interface between two stoichiometric slabs in vacuum, at 0 K, with the film strained to the substrate. Indices are on the axes of each space group's standard setting. Each crystal was relaxed beforehand in r²SCAN+rVV10 in VASP. The learned potential PET-MAD ranked its faces and endings, and with D3 chose the arrangement, and but for magnetic metals and some other magnets set the film's thinning and inner displacements and each slab's far face, which DFT holds as they are. r²SCAN+rVV10 in our DFT code (PAW, 480 eV, dipole correction) relaxed up to 6 Å on each side of the interface, and the same atoms of each slab alone, for up to three pairs of endings. The values are those of the pair with the highest work of separation less the cost of its two cuts, which is the potential's less what the bare slabs gain in DFT.", "check_against_measurements": {"summary": "The works were compared with published values for 30 pairs. The 6 pairs of solid elements, whose values rest on estimated surface energies, were 0.27 J/m² off (root mean square), but the 24 of a metal on a carbide, nitride or boride, mostly measured as liquid drops and then raised by 28% (the median by which the solid metals' calculated surface energies exceed their liquids' measured surface tensions), were 1.3 J/m² too high on average, and their differences hardly beat predicting none (1.15 against 1.26 J/m²). The work functions of 41 faces, nearly all of elements, were 0.31 eV off, and 0.11 eV too low on average. Works between other compounds, and the distance, are unchecked. About a fifth of the library was added after this comparison: most of its magnets, ordered alloys and semimetals, every crystal of over 24 atoms, and those with Pr, Nd or a noble gas.", "properties": {"work of separation": {"bar": "missed, with an error in a change of 1.18 J/m², against a bar of 0.45 and 1.44 for predicting no change", "least_change_taken_as_resolved": "1.45 J/m²"}, "contact potential": {"bar": "missed, with an error in a change of 0.41 eV, against a bar of 0.30 and 0.82 for predicting no change", "least_change_taken_as_resolved": "0.45 eV"}}}, "warnings": ["Nothing tests how far the two crystals would react in time, or whether this interface could be grown. Other faces, endings or oxygen contents can give very different values."], "caution": "Some of these results are doubtful; see the notes after them.", "substrate": {"formula": "Os", "space_group": "P6_3/mmc", "lattice_lengths_A": [2.728, 2.728, 4.315], "face": "(0001)", "cells_in_the_ending": 1, "outer_planes_before_relaxing": "Os, Os at 2.2 Å", "bare_work_function_eV": 5.47}, "film": {"formula": "LiGa", "space_group": "Fd-3m", "lattice_lengths_A": [6.139, 6.139, 6.139], "face": "(111)", "cells_in_the_ending": 1, "outer_planes_before_relaxing": "Li, Ga at 0.9 Å, Ga at 1.8 Å, Li at 2.7 Å", "on_the_relaxed_bare_face": "each element's outermost atom lies at a depth of 0.0 Å for Li and 1.2 Å for Ga", "note": "The lattice lengths are the unstrained crystal's, and the bare levels the strained film's.", "bare_work_function_eV": 2.91}, "fit": "3 cells of LiGa(111) on 7 of Os(0001), with [11-2] along [5-4-10], in 45.1 Å² and 90 atoms; the film is strained by −4.0% and −4.0% in the plane and +0.8% along its normal", "values": {"work_of_separation_J_per_m2": 2.89, "shortest_distance_across_A": 2.6, "contact_potential_eV": -2.56}, "standard_errors": {}, "definitions": {"work_of_separation_J_per_m2": "The energy to part the interface into two relaxed slabs, with the film still strained.", "shortest_distance_across_A": "The shortest distance between an atom of the substrate and one of the film.", "contact_potential_eV": "The film's work function less the substrate's, on the bare faces that join."}, "search": ["the learned potential PET-MAD, with D3's dispersion, relaxed 32 placings, and has a work of separation of 2.94 J/m² for this one", "Os ends, before relaxing and in one cell of its face, in Os, Os at 2.2 Å", "LiGa ends, before relaxing and in one cell of its face, in Li, Ga at 0.9 Å, Ga at 1.8 Å, Li at 2.7 Å"], "other_endings": [], "bonding": "shortest distance across 2.60 Å (Ga–Os, the film's atom first); contacts within 1.17 times their covalent radii and 0.7 Å of both atoms' shortest: Ga–Os 26.6 per nm² at 2.60–2.75 Å, Li–Os 19.9 per nm² at 2.65–2.72 Å", "structure": {"cell_A": [[-1.364, 7.089, 0.0], [-5.457, -4.726, 0.0], [0.0, 0.0, 40.32]], "symbols": "Os Os Os Os Os Os Os Os Os Os Os Os Os Os Os Os Os Os Os Os Os Os Os Os Os Os Os Os Os Os Os Os Os Os Os Os Os Os Os Os Os Os Li Ga Ga Li Li Ga Ga Li Li Ga Ga Li Li Ga Ga Li Li Ga Ga Li Li Ga Ga Li Li Ga Ga Li Li Ga Ga Li Li Ga Ga Li Li Ga Ga Li Li Ga Ga Li Li Ga Ga Li", "substrate_atoms": 42, "positions_from_the_learned_potential_A": [[-4.09, -0.79, 6.98], [-2.73, -1.57, 9.07], [-4.09, -0.79, 11.25], [-2.73, -1.58, 13.4], [-4.09, -0.79, 15.57], [-2.72, -1.57, 17.68], [-5.45, 1.58, 6.98], [-4.09, 0.79, 9.07], [-5.46, 1.58, 11.25], [-4.09, 0.79, 13.4], [-5.46, 1.58, 15.57], [-4.1, 0.79, 17.68], [-2.72, 1.58, 6.98], [-1.36, 0.79, 9.07], [-2.73, 1.58, 11.25], [-1.37, 0.79, 13.4], [-2.73, 1.58, 15.58], [-1.35, 0.78, 17.69], [-4.09, 3.94, 6.98], [-2.73, 3.15, 9.07], [-4.09, 3.94, 11.25], [-2.73, 3.15, 13.4], [-4.09, 3.94, 15.58], [-2.73, 3.15, 17.72], [-5.45, -3.15, 6.98], [-5.45, 3.15, 9.07], [-5.46, -3.15, 11.25], [-5.45, 3.15, 13.4], [-5.46, -3.15, 15.57], [-5.47, 3.15, 17.69], [-1.36, 3.94, 6.98], [-5.45, -1.57, 9.07], [-1.36, 3.94, 11.25], [-5.46, -1.57, 13.4], [-1.37, 3.94, 15.58], [-5.46, -1.58, 17.68], [-1.36, -0.79, 6.98], [-1.36, 5.51, 9.07], [-1.36, -0.79, 11.25], [-1.36, 5.51, 13.4], [-1.36, -0.79, 15.57], [-1.36, 5.53, 17.69], [-5.9, -2.35, 33.34], [-6.8, 2.37, 32.23], [-4.98, 3.95, 31.5], [-5.89, -2.35, 30.54], [-6.81, 2.37, 29.6], [-4.99, 3.95, 28.67], [-5.89, -2.35, 27.8], [-6.8, 2.37, 26.9], [-4.99, 3.95, 26.01], [-5.9, -2.35, 25.11], [-6.81, 2.37, 24.35], [-4.96, 3.69, 23.22], [-5.42, -1.85, 22.03], [-6.8, 2.37, 21.86], [-4.28, 3.96, 19.85], [-5.44, 1.63, 19.83], [-1.8, -1.56, 33.34], [-2.71, 3.16, 32.23], [-6.35, 0.01, 31.5], [-3.17, 5.52, 30.54], [-2.71, 3.16, 29.6], [-6.35, 0.01, 28.67], [-3.17, 5.52, 27.8], [-2.71, 3.16, 26.9], [-6.35, 0.01, 26.01], [-3.17, 5.52, 25.11], [-2.72, 3.16, 24.32], [-1.15, 4.84, 23.22], [-2.51, -1.38, 22.02], [-2.73, 3.16, 21.7], [-1.24, 4.08, 19.84], [-5.53, -3.17, 19.83], [-4.53, 1.59, 33.34], [-4.08, -0.78, 32.23], [-2.26, 0.8, 31.5], [-4.53, 1.58, 30.54], [-4.08, -0.78, 29.6], [-2.26, 0.8, 28.67], [-4.53, 1.59, 27.8], [-4.08, -0.78, 26.9], [-2.26, 0.8, 26.01], [-4.53, 1.59, 25.11], [-4.08, -0.78, 24.2], [-2.03, 0.97, 23.19], [-4.35, 0.91, 22.03], [-4.09, -0.79, 19.83], [-2.66, 1.4, 19.84], [-1.32, -0.83, 19.83]], "relaxed_positions_A": [[-4.09, -0.79, 6.98], [-2.73, -1.57, 9.07], [-4.09, -0.79, 11.25], [-2.73, -1.57, 13.44], [-4.09, -0.79, 15.57], [-2.73, -1.57, 17.66], [-5.45, 1.58, 6.98], [-4.09, 0.79, 9.07], [-5.46, 1.58, 11.25], [-4.09, 0.79, 13.44], [-5.46, 1.58, 15.57], [-4.1, 0.78, 17.66], [-2.72, 1.58, 6.98], [-1.36, 0.79, 9.07], [-2.73, 1.58, 11.25], [-1.37, 0.79, 13.44], [-2.73, 1.58, 15.57], [-1.36, 0.79, 17.67], [-4.09, 3.94, 6.98], [-2.73, 3.15, 9.07], [-4.09, 3.94, 11.25], [-2.73, 3.15, 13.44], [-4.09, 3.94, 15.57], [-2.73, 3.15, 17.7], [-5.45, -3.15, 6.98], [-5.45, 3.15, 9.07], [-5.46, -3.15, 11.25], [-5.46, 3.15, 13.44], [-5.46, -3.15, 15.57], [-5.46, 3.15, 17.67], [-1.36, 3.94, 6.98], [-5.45, -1.57, 9.07], [-1.36, 3.94, 11.25], [-5.46, -1.57, 13.44], [-1.37, 3.94, 15.57], [-5.45, -1.58, 17.66], [-1.36, -0.79, 6.98], [-1.36, 5.51, 9.07], [-1.36, -0.79, 11.25], [-1.37, 5.52, 13.44], [-1.36, -0.79, 15.57], [-1.36, 5.52, 17.67], [-5.9, -2.35, 33.4], [-6.8, 2.38, 32.29], [-4.98, 3.95, 31.56], [-5.9, -2.35, 30.6], [-6.81, 2.38, 29.66], [-4.99, 3.95, 28.73], [-5.9, -2.35, 27.86], [-6.81, 2.38, 26.96], [-4.99, 3.95, 26.07], [-5.9, -2.35, 25.17], [-6.81, 2.38, 24.41], [-4.96, 3.69, 23.26], [-5.42, -1.83, 22.06], [-6.81, 2.38, 21.91], [-4.26, 3.96, 19.84], [-5.44, 1.64, 19.85], [-1.81, -1.56, 33.4], [-2.71, 3.16, 32.29], [-6.35, 0.01, 31.56], [-3.17, 5.53, 30.6], [-2.72, 3.16, 29.66], [-6.35, 0.01, 28.73], [-3.17, 5.53, 27.86], [-2.71, 3.16, 26.96], [-6.35, 0.01, 26.07], [-3.17, 5.53, 25.17], [-2.72, 3.16, 24.36], [-1.15, 4.84, 23.25], [-2.51, -1.4, 22.06], [-2.72, 3.16, 21.74], [-1.26, 4.07, 19.83], [-5.52, -3.17, 19.85], [-4.53, 1.59, 33.4], [-4.08, -0.78, 32.29], [-2.26, 0.8, 31.56], [-4.53, 1.59, 30.6], [-4.08, -0.77, 29.66], [-2.26, 0.8, 28.73], [-4.53, 1.59, 27.86], [-4.08, -0.77, 26.96], [-2.26, 0.8, 26.07], [-4.53, 1.59, 25.17], [-4.08, -0.77, 24.25], [-2.04, 0.97, 23.25], [-4.33, 0.91, 22.06], [-4.09, -0.78, 19.84], [-2.66, 1.42, 19.83], [-1.31, -0.83, 19.85]], "largest_force_eV_per_A": 0.016}, "notes_on_the_results": {"warnings": ["The joined cell has rearranged, moving an atom of Ga in LiGa by 1.8 Å, and another search could end elsewhere."]}, "run_times": ["structure search with the learned potential PET-MAD and D3 (90 atoms): 161 s on 16 vCPUs (AMD EPYC).", "r²SCAN+rVV10 relaxation of a slab in our DFT code, 3 runs (42 to 90 atoms): 115 to 547 s each on 16 vCPUs (Intel Xeon).", "r²SCAN+rVV10 single point of a slab in our DFT code, 3 runs (42 to 90 atoms): 53 to 236 s each on 16 vCPUs (Intel Xeon)."]}